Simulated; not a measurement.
{"formula": "Nb2Cr3Ga", "space_group": "R-3m", "property": "relaxed structure and formation energy", "method": {"name": "r²SCAN", "program": "dft", "known_error": "On alloys and other crystals with few anions or none in our tests, it missed measured formation enthalpies by 0.05 eV per atom and volumes by 1.5% on average. Its competing phases and elements may have used any of our builds. Put on one zero, their energies agreed within 0.13 meV per atom in nine of ten, but about one magnetic run in fifty ended in another state."}, "notes": ["A learned potential took the relaxation's first steps, and DFT finished it. No distortion of lower symmetry was looked for, except any that an order of spins or orbitals brings, so the crystal may be unstable against one.", "The hull is built from a list of measured and predicted phases of these elements, in the same method. Most of those were relaxed by a learned potential and then loosely by DFT, which in a few left the potential's cell as it was.", "In our tests the cohesive energies of 22 transition metals missed by 0.4 eV per atom on average, and a compound carries its elements' errors in proportion.", "The states at the Fermi level are averaged over about 0.1 eV.", "The formation energy is relative to bcc Nb, antiferromagnetic bcc Cr and α-Ga.", "Our list of phases has no other structure of this formula, so none was compared.", "r²SCAN puts the magnetic metals Cr, Fe and Co too low in energy beside many of their compounds, so one that has been made can seem unstable, most of all where that element is among its competing phases. In our tests, the formation energies of CoSb, Co₂P, Zr₂Co, HfCo₂, FeGe, FeSi and Cr₃Si lay about 0.1 to 0.2 eV per atom above measured ones, but those of Pt's alloys with Cr or Fe (CrPt₃, FePt, FePt₃ and Fe₃Pt) lay about as far below."], "structure": {"cell": {"a": 4.81, "c": 12.59}, "sites": [["Nb", "6c", 0, 0, 0.3777], ["Cr", "9d", 0.5, 0, 0.5], ["Ga", "3a", 0, 0, 0]], "relaxed_in": "r²SCAN", "before_relaxation": {"source": "a calculated one from the Alexandria database", "space_group": "R-3m", "cell": {"a": 4.84, "c": 12.655}, "sites": [["Nb", "6c", 0, 0, 0.3776], ["Cr", "9d", 0.5, 0, 0.5], ["Ga", "3a", 0, 0, 0]]}}, "values": {"formation_energy_eV_per_atom": -0.038, "energy_above_hull_meV_per_atom": 149, "cohesive_energy_eV_per_atom": 4.4, "band_gap_eV": 0.0, "states_at_fermi_level_per_eV_per_atom": 0.58, "unenhanced_sommerfeld_coefficient_mJ_per_K2_per_mol_of_atoms": 1.37, "density_g_per_cm3": 8.13, "volume_Å3_per_atom": 14.01, "magnetic_order": "none", "dimensions_of_bonding": 3, "is_polar": false, "nearest_neighbours_Å": {"Cr–Cr": 2.4, "Cr–Ga": 2.52, "Nb–Ga": 2.83}, "neighbours": {"Nb": "3 Ga at 2.83 Å, 9 Cr (6 at 2.86 and 3 at 3.00 Å) and 4 Nb (3 at 2.99 and 1 at 3.08 Å)", "Cr": "4 Cr at 2.40 Å, 2 Ga at 2.52 Å and 6 Nb (4 at 2.86 and 2 at 3.00 Å) [icosahedron]", "Ga": "6 Cr at 2.52 Å and 6 Nb at 2.83 Å [icosahedron]"}, "lowest_mixture_of_other_formulas": [{"formula": "Cr", "share_of_atoms": 0.5}, {"formula": "Nb3Ga2", "space_group": "P4/mbm", "share_of_atoms": 0.417, "formation_energy_eV_per_atom": -0.449, "structure_is_from": "the Materials Project"}, {"formula": "Nb", "share_of_atoms": 0.083}], "energy_above_that_mixture_meV_per_atom": 149}, "notes_on_the_results": {"notes": ["No lower state came from starting with parallel or opposed spins."]}, "run_times": {"relaxation_and_ground_state": ["The learned potential PET-OMat, first guess at the structure, which DFT may not use (6 atoms): 8 s on 4 vCPUs (AMD EPYC).", "r²SCAN single point, 12 runs: from 7 s (6 atoms, 8×8×8 k-mesh, light settings) to 26 s (12 atoms, 256 k-points, spin-polarised, light settings) on 4 vCPUs (AMD EPYC), summing to 3.0 min.", "r²SCAN single point, 7 runs (12 atoms, spin-polarised, light settings): from 15 s to 23 s (both of those: 256 k-points) on 16 vCPUs (AMD EPYC), summing to 2.2 min.", "r²SCAN relaxation (6 atoms, 448 k-points, 5 steps): 13 s on 4 vCPUs (AMD EPYC).", "r²SCAN relaxation, 4 runs: from 9 s (6 atoms, 10×10×10 k-mesh, 4 steps) to 38 s (12 atoms, 242 k-points, spin-polarised, 10 steps) on 16 vCPUs (AMD EPYC), summing to 1.7 min.", "r²SCAN single point with band energies (6 atoms, 8×8×8 k-mesh, bands at 288 k-points): 17 s on 4 vCPUs (AMD EPYC).", "Together these used 77 vCPU-minutes."]}}